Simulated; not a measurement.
{"formula": "InAlW2O8", "space_group": "P-3m1", "property": "phonon spectrum", "method": {"name": "harmonic phonons by finite displacements in r²SCAN+U", "program": "Our DFT code for the forces and phonopy 4.13 for the interpolation, with our own scripts for the force constants and sums", "known_error": "In our tests of r²SCAN, 11 of 136 crystals with a measured structure had an imaginary mode, and in 7 crystals whose lowest mode was at 20i to 73i cm⁻¹, VASP's lay within 9 cm⁻¹ of it."}, "notes": ["The force constants are from frozen waves at 4 distinct wavevectors, on a superlattice that is at least 11 Å across.", "The LO–TO splitting is from Born charges and ε∞ found by perturbation theory in our DFT code with r²SCAN+U.", "The zone's boundary is listed only where a wave doubles the cell.", "A negative frequency is an imaginary one.", "The values leave out spin–orbit coupling.", "The remaining notes are on the crystal's structure and ground state.", "In our tests on oxides, the gap in r²SCAN with a U missed measured ones by 0.5 eV on average, and was about as often too wide as too narrow."], "caution": "Some of these results are doubtful; see the notes after them.", "values": {"has_imaginary_modes": true, "most_imaginary_frequency_cm-1": -37, "most_imaginary_at": "M", "highest_frequency_cm-1": 1043, "optical_frequencies_at_gamma_cm-1": [25, 32, 32, 40, 40, 52, 128, 144, 144, 162, 162, 184, 270, 301, 301, 319, 319, 341, 341, 379, 379, 390, 411, 411, 460, 822, 822, 878, 878, 887, 932, 1022, 1043], "frequencies_at_zone_boundary_cm-1": {"M": [-37, 15, 24, 43, 51, 70, 94, 106, 113, 148, 150, 172, 211, 217, 239, 264, 269, 281, 297, 301, 331, 344, 347, 377, 392, 417, 432, 464, 825, 876, 883, 890, 899, 993, 1017, 1029], "A": [-23, -23, 25, 35, 35, 41, 45, 45, 79, 115, 115, 131, 184, 196, 196, 277, 298, 298, 305, 305, 350, 350, 378, 378, 380, 412, 412, 536, 821, 821, 879, 879, 932, 941, 1034, 1041], "L": [-20, 43, 48, 53, 64, 66, 93, 107, 131, 140, 152, 162, 199, 200, 248, 263, 272, 294, 297, 301, 338, 342, 349, 365, 379, 416, 438, 463, 824, 877, 885, 894, 904, 986, 1016, 1021]}, "dispersion_cm-1": {"(ζ, 0, 0)": {"ζ = 0": [0, 0, 0, 25, 32, 40, 40, 52, 53, 128, 144, 144, 162, 162, 184, 270, 301, 304, 319, 319, 341, 366, 379, 379, 390, 411, 460, 464, 822, 822, 878, 887, 932, 975, 1022, 1043], "ζ = 1/4*": [20, 21, 29, 41, 47, 51, 81, 102, 116, 122, 123, 131, 183, 191, 215, 270, 290, 297, 305, 309, 337, 361, 364, 377, 389, 414, 444, 465, 824, 850, 877, 891, 913, 990, 1015, 1038], "ζ = 1/2": [-37, 15, 24, 43, 51, 70, 94, 106, 113, 148, 150, 172, 211, 217, 239, 264, 269, 281, 297, 301, 331, 344, 347, 377, 392, 417, 432, 464, 825, 876, 883, 890, 899, 993, 1017, 1029]}, "(ζ, ζ, 0)": {"ζ = 0": [0, 0, 0, 25, 32, 40, 40, 52, 53, 128, 144, 144, 162, 162, 184, 270, 301, 304, 319, 319, 341, 366, 379, 379, 390, 411, 460, 464, 822, 822, 878, 887, 932, 975, 1022, 1043], "ζ = 1/3*": [-56, 36, 36, 51, 97, 97, 116, 116, 123, 136, 136, 142, 218, 233, 233, 263, 276, 277, 277, 314, 337, 337, 360, 360, 391, 431, 439, 439, 852, 852, 890, 890, 895, 1006, 1006, 1025], "ζ = 1/2": [-37, 15, 24, 43, 51, 70, 94, 106, 113, 148, 150, 172, 211, 217, 239, 264, 269, 281, 297, 301, 331, 344, 347, 377, 392, 417, 432, 464, 825, 876, 883, 890, 899, 993, 1017, 1029]}, "(0, 0, ζ)": {"ζ = 0": [0, 0, 0, 25, 32, 32, 40, 40, 89, 128, 144, 144, 162, 162, 184, 274, 301, 301, 319, 319, 341, 341, 379, 379, 390, 411, 411, 531, 822, 822, 878, 878, 932, 940, 1032, 1043], "ζ = 1/4*": [10, 10, 23, 23, 25, 28, 45, 45, 85, 125, 125, 129, 183, 183, 184, 276, 301, 301, 310, 310, 347, 347, 379, 379, 385, 411, 411, 534, 822, 822, 878, 878, 932, 941, 1033, 1042], "ζ = 1/2": [-23, -23, 25, 35, 35, 41, 45, 45, 79, 115, 115, 131, 184, 196, 196, 277, 298, 298, 305, 305, 350, 350, 378, 378, 380, 412, 412, 536, 821, 821, 879, 879, 932, 941, 1034, 1041]}}, "density_of_states": {"bin_width_cm-1": 100, "percent_of_modes": [19, 16, 15, 18, 8, 0, 0, 0, 12, 5, 6], "percent_imaginary": 1.2}, "mean_frequency_cm-1": null, "zero_point_energy_meV_per_atom": null, "vibrational_entropy_J_per_K_mol_atoms": null, "isochoric_heat_capacity_J_per_K_mol_atoms": null}, "structure": {"cell": {"a": 5.589, "c": 7.242}, "sites": [["In", "1a", 0, 0, 0], ["Al", "1b", 0, 0, 0.5], ["W", "2d", "1/3", "2/3", 0.2703], ["O", "2d", "1/3", "2/3", 0.0298], ["O", "6i", 0.1578, 0.8422, 0.3471]], "relaxed_in": "r²SCAN+U (U = 3 eV on W)", "starting_structure": "a calculated one from the Open Quantum Materials Database"}, "ground_state": {"method": "r²SCAN+U", "program": "our DFT code", "energy_above_hull_meV_per_atom": 119, "magnetic_order": "none"}, "notes_on_the_results": {"notes": ["There are imaginary modes at 3 of the 4 wavevectors that were calculated. The lowest calculated mode is 37i cm⁻¹ at M. It has 52% of its kinetic energy on O, 27% on In and 18% on W. O moves furthest. So the crystal would distort at 0 K, unless zero-point motion prevents it. Heat can make such a structure stable, which harmonic phonons can't show. The interpolation between the waves goes down to 56i cm⁻¹, which may be its own error.", "The optical frequencies at Γ are without the shift of the longitudinal modes, which takes none above the highest.", "The sums over the modes don't count as values, since they need every mode to be real. With every imaginary mode, which is 1.2% of all, taken as a real one of the same size, the sums over the zone give a mean frequency of 377 cm⁻¹, a zero-point energy of 70.2 meV per atom, and at 298 K an entropy of 25.5 and a heat capacity of 18.5 J/(K·mol of atoms). The lowest gap in the spectrum runs from 249 to 261 cm⁻¹.", "The dispersion's lines are in the reciprocal axes of the conventional cell, and run from Γ up to the wave that doubles the primitive cell. A point with * is interpolated, which is least sure for the lowest branches, and can make a real mode imaginary. At ζ = 0 the longitudinal modes have their shift for that direction. A mode with * that lies below the lowest calculated one may be the interpolation's own error. Here the interpolation may well make the lowest modes too soft."]}, "run_times": {"this_property": ["Our DFT code, r²SCAN+U single point, 13 runs (12 atoms, 4×4×4 k-mesh): 9 to 20 s each on 4 vCPUs (Intel Xeon), summing to 3.9 min.", "Our DFT code, r²SCAN+U single point, 29 runs (24 atoms, 32 k-points): 7 to 36 s each on 16 vCPUs, summing to 5.9 min.", "Our DFT code, r²SCAN+U DFPT permittivity and Born charges with their ground state (12 atoms, 4×4×4 k-mesh, further k-points of its own for the field's response): 9 s on 16 vCPUs (Intel Xeon).", "phonopy, phonon spectrum and thermal properties from given force constants (12 atoms): 4 s on 4 vCPUs (AMD EPYC).", "phonopy, phonon density of states from given force constants (12 atoms): 3 s on 4 vCPUs (AMD EPYC).", "phonopy, phonon dispersion from given force constants (12 atoms): 1 s on 4 vCPUs (AMD EPYC).", "Together these used 1.9 vCPU-hours."]}}